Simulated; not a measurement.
{"material": "amorphous Si₁₂Te₈₂Se₆", "family": "infrared chalcogenide glasses", "design": {"base": "Te", "second": "Si", "second_percent": 12, "third": "Se", "third_percent": 6, "fourth": null, "fourth_percent": 0}, "nominal_atomic_percent": {"Se": 6.0, "Si": 12.0, "Te": 82.0}, "method": "A learned potential (a NEP) cooled 6 melts of about 100 atoms (starting temperature 1200 K) at 0.7 K/ps, under 0.3 GPa, and another, PET-MAD, annealed them. r²SCAN+rVV10 then relaxed each glass's atoms and volume at 0 K. The melts were cooled under a load, which was chosen to bring six trial glasses near their measured densities. So fast a quench leaves more disorder than a real glass has, and the composition may really crystallise or unmix. VASP then calculated the cells in r²SCAN+rVV10 at one k-point, without spin. A learned potential proposes how the ions follow a strain or a field, and directions in which it slides are pinned. That can leave one cell's modulus a fifth too high. The moduli are Voigt's averages, an upper bound. Neighbours are counted within 0.4 Å of the sum of their covalent radii but not across four-membered rings, and their means are over the atoms. The mean bond length averages each kind of bond's median. The formation energy is from the elements' crystals and molecules, with no correction. The electrons' responses are plain r²SCAN's. The spectrum is of independent electrons on a finer mesh, with the empty bands raised by HSE06's shift. Tauc's line is fitted where α is 100,000 to 400,000 per cm. The index is at 1550 nm, from that spectrum alone. The index leaves out the defects' absorption, below the Tauc gap or under 0.25 eV in r²SCAN. A nearly gapless cell's index can be a fifth from the others'.", "check_against_measurements": {"summary": "Against measurements on chalcogenide films and glasses, this method's mean error, and its root-mean-square error in a change, were: density 3% low and 4% (32 cases, and 1 with no value); Young's modulus 14% low and 20% (32 cases); index 7% high and 11% (18 cases); dielectric constant κ 4% high and 24% (8 cases, and 2 with no value); Tauc gap 22% low and 29% (27 cases). Over amorphous materials of all sorts, they were 1% high and 2% for 50 bond lengths, and 1% high and 13% for 53 coordination numbers. Between like materials the Tauc gap did no better than predicting no change. There were too few cases to judge dielectric constant κ. No formation energy or thermal conductivity was compared.", "properties": {"density": {"bar": "met", "least_change_taken_as_resolved": "10%"}, "Young's modulus": {"bar": "missed, with an error in a change of 20%, against a bar of 13% and 44% for predicting no change", "least_change_taken_as_resolved": "22%"}, "refractive index": {"bar": "missed, with an error in a change of 11%, against a bar of 3.5% and 22% for predicting no change", "least_change_taken_as_resolved": "13%"}, "mean bond length": {"bar": "missed, with an error in a change of 2.7% among films, against a bar of 2% and 22% for predicting no change", "least_change_taken_as_resolved": "4%"}, "mean coordination number": {"bar": "missed, with an error in a change of 13% (15% among films), against a bar of 10% and 69% for predicting no change", "least_change_taken_as_resolved": "17%"}}, "failed": {"Tauc gap, between like materials": "an error in a change of 29%, against a bar of 9% and 24% for predicting no change"}}, "remarks": ["Tauc's line is fitted to the cells' mean r²SCAN spectrum of independent electrons, raised by that much, where α is 100,000 to 400,000 cm⁻¹."], "density_g_per_cm3": {"mean": 5.2, "standard_error": 0.031, "cells": 5}, "youngs_modulus_gpa": {"mean": 18.37, "standard_error": 0.785, "cells": 5}, "refractive_index": {"mean": 4.204, "standard_error": 0.19, "cells": 4}, "tauc_gap_ev": {"mean": 0.646, "standard_error": 0.083, "cells": 4}, "mean_coordination": {"mean": 2.352, "standard_error": 0.033, "cells": 5}, "mean_bond_length_angstrom": {"mean": 2.683, "standard_error": 0.006, "cells": 5}, "formation_energy_ev_per_atom": {"mean": 0.053, "standard_error": 0.003, "cells": 5}, "neighbours": {"Se": {"Si": {"number": 1.833, "median_distance_angstrom": 2.303}, "Te": {"number": 0.167, "median_distance_angstrom": 2.594}}, "Si": {"Se": {"number": 0.917, "median_distance_angstrom": 2.303}, "Si": {"number": 0.1, "median_distance_angstrom": 2.357}, "Te": {"number": 2.983, "median_distance_angstrom": 2.536}}, "Te": {"Si": {"number": 0.437, "median_distance_angstrom": 2.536}, "Te": {"number": 1.688, "median_distance_angstrom": 2.824}}}, "spectrum": {"note": "Near and below the gap it includes the defect states that so fast a quench leaves.", "photon_energy_ev": [0.1, 0.6, 1.1, 1.6, 2.1, 2.6, 3.1, 3.6], "epsilon_2": [0.0, 6.826, 5.973, 12.159, 15.131, 15.361, 13.593, 10.504]}, "notes_on_the_results": {"remarks": ["Cell 1 gave no response to a field. Its gap in r²SCAN is under 0.25 eV, which is too narrow for a finite field.", "Cell 2 gave no response to a field. Its gap in r²SCAN is under 0.25 eV, which is too narrow for a finite field.", "Cell 3 gave no response to a field. Its gap in r²SCAN is under 0.25 eV, which is too narrow for a finite field.", "Cell 4 gave no response to a field. The electrons didn't reach self-consistency.", "Cell 5 gave no relaxation. The relaxation stalled.", "HSE06's highest filled and lowest empty levels at Γ, which may be a defect's, lie 0.31, 0.39, 0.19, 1.06 eV apart in the cells. It puts the six levels on each side of the gap 0.31 eV further apart, on average, than r²SCAN does.", "The cells' own indices are 4.143, 4.724, 4.009, 3.948, and those cells' mean density is 5.223 g/cm³.", "These cells' mean spectrum absorbs at the index's wavelength (α is about 50,000 cm⁻¹), so that figure is the real part."]}, "run_times": ["melt and quench on a learned NEP in LAMMPS, and an anneal on PET-MAD-S 1.6, 6 runs (100 atoms): 903 to 981 s each on 4 vCPUs (AMD EPYC).", "r²SCAN+rVV10 relaxation in VASP, 6 runs (100 atoms): 1,102 to 2,819 s each on 16 vCPUs (AMD EPYC, Intel Xeon).", "a step, with no result, 4 runs: 93 to 8,728 s each on 16 vCPUs (AMD EPYC).", "r²SCAN+rVV10 elastic constants in VASP, 5 runs (100 atoms): 913 to 1,365 s each on 16 vCPUs (AMD EPYC, Intel Xeon).", "HSE06 levels in VASP, 4 runs (100 atoms): 175 to 467 s each on 16 vCPUs (AMD EPYC).", "r²SCAN optical spectrum in VASP, 4 runs (100 atoms): 517 to 647 s each on 16 vCPUs (AMD EPYC, Intel Xeon)."]}